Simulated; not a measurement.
{"step": "CH3CHCH* → CH3CCH* + H*", "face": "ε-TaN(10-11)", "about": "Part of a network of reactions for the thermal atomic layer deposition of TaN on itself. The slab was cut from the crystal at rev-vdW-DF2's lattice (a = 5.210, c = 2.913 Å), and is 9.2 Å thick, with its lowest 58% of atoms held and N outermost. In rev-vdW-DF2 it had the lowest surface energy of 12 endings with the film's own formula, of 4 low-index faces that aren't polar, each in its smallest cell. In rev-vdW-DF2's tests of this slab with Cl, CO and an adatom, a finer k-mesh than the energies' moved an energy of adsorption by up to 0.02 eV (0.7%), a wider cell (where the site was the same) by 0.006 eV (0.3%), and more held layers by 0.03 eV (1.1%), where the percentages are of those energies' mean size. Vibrations are taken on a rigid slab, so by the reduced mass the stretch of a bond to one of its N, other than H's, can be a quarter or more too low. The film is taken to be this form of the crystal, though it may grow in another, or be amorphous.", "method": "Plane-wave PAW DFT in our DFT code. rev-vdW-DF2 made the structures and vibrations, from starts that learned potentials proposed, and r²SCAN+rVV10, optB88-vdW and RPBE are single points on those structures. optB88-vdW is close kin to rev-vdW-DF2, so their agreement shows little, and RPBE has no dispersion, so it binds large fragments too weakly. A star marks what is adsorbed. Each fragment is alone in its cell on a clean face, where a film that grows is crowded and rough. Energies are electronic, with no zero-point energy unless they say so. The slab is Ta48N48, with its lowest 56 atoms held, in a cell of 1.12 nm² by 25 Å, with a dipole correction. Its k-mesh is 2×2 shifted for structures and 3×3 shifted for energies, which are extrapolated from a Gaussian smearing of 0.2 eV. Each energy had a search for lower electronic states. rev-vdW-DF2's also tested for a magnet, and the other methods have spin only where it found one. Wavenumbers are with the slab held still, so by the reduced mass the stretch of a bond to one of its atoms is too low, by up to about half where that atom is much the lighter. Reactants and products are each at their lowest found, and apart, from runs that aren't among those timed here. Atoms count as bonded within 1.22 times the sum of their covalent radii plus 0.1 Å, and hollows of different stacking aren't told apart.", "search": "The learned potential PET-MAD began 18 scans and 40 guesses with the bonds half made, and refined the lowest, which it also tried at 24 other places. Another learned potential climbed from 32 copies of the lowest tops. DFT tried 3 of the lowest paths, and a lower one may exist. Moves between sites and conformers are taken to be faster than the step. One calculator jumped between all these structures, which is the likely cause of any warning on its trajectory's energy.", "known_errors": ["Against 15 barriers of small molecules on Ru, Rh, Ir and NiAl, derived from measurements (three are those of functionals that match molecular beams, one of them RPBE), the mean absolute error was 0.41 eV (46% of the mean size) in rev-vdW-DF2, 0.50 (55%) in r²SCAN+rVV10, 0.35 (39%) in optB88-vdW and 0.16 (18%) in RPBE. On average rev-vdW-DF2 put the 7 from the gas 0.56 eV (77%) too low, the 5 splittings on the surface 0.29 eV (31%) too low and the 3 recombinations 0.28 eV (22%) too high. In rev-vdW-DF2, 29 differences between them of over 0.2 eV (0.87 on average) were 58% off, and 86% had the right sign. So rev-vdW-DF2 missed our pass mark (0.2 eV and 25%, with differences under 50% off and 85% right in sign). RPBE met it. Trends between faces are barely tested. No measured case had a halogen, a precursor or a large ligand, or was on Mo or a silicide.", "A random 162 steps were searched again on PET-MAD alone, about three times as hard and from another seed. In rev-vdW-DF2 its top was over 0.1 eV lower (about 14% of a typical barrier) in 24, and that much higher in 11. Only 10 of the lower ones were converged saddles that lead to the products, and those were at most 0.5 eV lower.", "As a test of the program alone, VASP made r²SCAN+rVV10 single points on the same structures for 1099 steps of smaller fragments without spin. Its barriers differed from our DFT code's by a mean 0.004 eV (0.6% of their mean size), and by at most 0.03."], "outcome": "The top is a saddle that was converged on DFT's forces, with a negative curvature along its mode. DFT relaxations from its two sides gave the structures before and after it. Those could stop at 0.05 eV/Å, so either may be a shelf and no true minimum.", "top_above_the_reactants_eV": {"rev-vdW-DF2": 0.46, "r²SCAN+rVV10": 0.57, "optB88-vdW": 0.38, "RPBE": 0.29, "range": "0.28 eV, 66% of their mean size (0.19 eV without RPBE)"}, "reaction_energy_eV": {"rev-vdW-DF2": -0.83, "r²SCAN+rVV10": -0.82, "optB88-vdW": -0.88, "RPBE": -0.82, "range": "0.06 eV, 7% of their mean size (0.06 eV without RPBE)", "signs": "agree"}, "rates": {"about": "By transition-state theory, at kT/h over the highest in free energy of the top and the two sides, with no tunnelling, diffusion or count of equivalent paths. Where two fragments meet, a constant is per site, and is to be multiplied by both coverages. The adsorbate's atoms vibrate harmonically on a rigid slab, with imaginary modes and those under 50 cm⁻¹ raised to that, which understates the entropy of what is loosely bound.", "°C": [200, 300, 400], "forward": {"rev-vdW-DF2_zero_point_change_to_the_top_eV": -0.1, "rev-vdW-DF2_prefactor_over_the_top_at_300_°C_per_s": "2.8e+13", "log10_rate_constant_per_s": {"rev-vdW-DF2": [9.5, 10.3, 10.8], "r²SCAN+rVV10": [8.4, 9.3, 10.0], "optB88-vdW": [10.3, 11.0, 11.4], "RPBE": [11.3, 11.7, 12.1], "range": [2.9, 2.4, 2.1], "range_without_RPBE": [1.9, 1.7, 1.4]}}, "backward": {"rev-vdW-DF2_zero_point_change_to_the_top_eV": -0.01, "rev-vdW-DF2_prefactor_over_the_top_at_300_°C_per_s": "2.0e+13", "log10_rate_constant_per_s": {"rev-vdW-DF2": [-0.5, 2.0, 3.7], "r²SCAN+rVV10": [-1.4, 1.2, 3.1], "optB88-vdW": [-0.1, 2.3, 4.0], "RPBE": [1.5, 3.6, 5.1], "range": [2.9, 2.4, 2.0], "range_without_RPBE": [1.3, 1.1, 0.9]}}}, "in_rev-vdW-DF2": {"apart": {"CH3CHCH*": "C to 3 Ta; C to 2 Ta; C to 1 Ta; H to 1 Ta", "CH3CCH*": "C to 2 Ta (×2); H to 1 Ta", "H*": "H to 2 Ta"}, "along_the_path": {"before": {"eV_against_the_top_on_the_structures_mesh": -0.25, "parting_C3–H4_Å": 1.19, "bonded": "C to 3 Ta; C to 2 Ta; H to 1 Ta"}, "top": {"eV_against_the_top_on_the_structures_mesh": 0.0, "parting_C3–H4_Å": 1.7, "bonded": "C to 2 Ta (×2); H to 1 Ta"}, "after": {"eV_against_the_top_on_the_structures_mesh": -0.39, "parting_C3–H4_Å": 3.29, "bonded": "C to 2 Ta; C to 3 Ta; H to 1 Ta (×2); C to 1 Ta"}}, "at_the_top": {"bonds_to_the_slab_Å": {"C1–Ta(s)": [2.21, 2.36], "C3–Ta(s)": [2.28, 2.34], "H4–Ta(s)": [1.8]}, "own_bonds_Å": {"C1–H2": 1.11, "C1–C3": 1.41, "C3–C5": 1.51, "C5–H6": 1.1, "C5–H7": 1.1, "C5–H8": 1.1}, "bader_charge_e": -1.25, "bader_charges_e": {"C1": -0.65, "H2": 0.03, "C3": -0.44, "H4": -0.26, "C5": 0.04, "H6": -0.0, "H7": 0.02, "H8": 0.01}, "work_function_eV": {"clean": 4.28, "with_it": 4.16}, "d_band_centre_of_the_bonded_atoms_when_clean_eV": 0.94, "largest_move_of_a_slab_atom_Å": 0.19, "wavenumbers_cm-1": "554i 96 155 212 220 351 385 416 563 797 836 941 995 1011 1133 1297 1349 1420 1430 1760 2904 2917 2970 3021", "structure_Å": "C1 0.00 0.00 0.69; H2 0.66 -0.26 1.53; C3 -1.28 0.49 0.99; H4 -1.19 2.18 1.18; C5 -1.92 0.33 2.35; H6 -2.25 -0.72 2.50; H7 -2.81 0.97 2.46; H8 -1.20 0.56 3.15; Ta(s) 0.97 -0.58 -1.21; Ta(s) -0.42 2.04 -0.44; Ta(s) -2.49 -0.48 -0.76"}}, "run_times": ["a search for a fragment's poses with the learned potential PET-MAD (104 atoms): 485 s on 16 vCPUs (AMD EPYC).", "a search for a step's saddles with the learned potential PET-MAD (104 atoms): 671 s on 16 vCPUs (Intel Xeon).", "rev-vdW-DF2 search for a saddle and its ends in our DFT code, with the learned potential PET-MAD choosing the steps (104 atoms): 1,277 s on 16 vCPUs (AMD EPYC).", "rev-vdW-DF2 relaxation of a slab in our DFT code (96 atoms): 72 s on 16 vCPUs (AMD EPYC).", "rev-vdW-DF2 single point on a slab in our DFT code, with a search for lower electronic states, 3 runs (96 to 104 atoms): 51 to 1,028 s each on 16 vCPUs (AMD EPYC, Intel Xeon).", "r²SCAN+rVV10 single point on a slab in our DFT code, with a search for lower electronic states, 2 runs (96 to 104 atoms): 514 to 532 s each on 16 vCPUs (Intel Xeon).", "optB88-vdW single point on a slab in our DFT code, with a search for lower electronic states, 2 runs (96 to 104 atoms): 78 to 145 s each on 16 vCPUs (AMD EPYC, Intel Xeon).", "RPBE single point on a slab in our DFT code, with a search for lower electronic states, 2 runs (96 to 104 atoms): 70 to 153 s each on 16 vCPUs (AMD EPYC, Intel Xeon).", "searches for saddles and their ends with a learned potential, and not DFT (104 atoms): 9 s on one shared H100.", "rev-vdW-DF2 force constants of an adsorbate by finite differences in our DFT code, 2 runs (104 atoms): 510 to 632 s each on 16 vCPUs (AMD EPYC)."]}